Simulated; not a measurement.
{"formula": "SrCa8As6", "space_group": "R-3", "property": "electric field gradients and quadrupole couplings", "method": {"name": "r²SCAN+rVV10", "program": "dft", "known_error": "In our tests on 74 crystals, 83 quadrupole couplings of various elements lay typically 10% from the measured ones, and within 25% four times in five, though small ones can be far off."}, "notes": ["The gradients are for atoms at rest. Vzz is the tensor's principal value of largest size. A coupling is the size of eQVzz/h, for the isotope's tabulated quadrupole moment Q (Stone, IAEA, INDC(NDS)-0833, 2021). A site's number counts its element's sites in the structure's order.", "The remaining notes are on the crystal's structure and ground state.", "The gap in r²SCAN+rVV10 is typically 20 to 30% too narrow, by our tests."], "caution": "Some of these results are doubtful; see the notes after them.", "values": {"sites": {"Sr": {"Vzz_1e21_V_per_m2": 1.4, "asymmetry": 0.0, "isotope": "87Sr", "quadrupole_coupling_size_MHz": 10.3, "highest_NQR_line_MHz": 1.72}, "Ca1": {"Vzz_1e21_V_per_m2": 0.33, "asymmetry": 0.0, "isotope": "43Ca", "quadrupole_coupling_size_MHz": 0.33, "highest_NQR_line_MHz": 0.071}, "Ca2": {"Vzz_1e21_V_per_m2": 1.46, "asymmetry": 0.12, "isotope": "43Ca", "quadrupole_coupling_size_MHz": 1.45, "highest_NQR_line_MHz": 0.309}, "As": {"Vzz_1e21_V_per_m2": 2.37, "asymmetry": 0.9, "Vzz_axis": "at 89° to its shortest bond (to Ca)", "isotope": "75As", "quadrupole_coupling_size_MHz": 17.8, "highest_NQR_line_MHz": 10.0}}}, "structure": {"cell": {"a": 8.282, "c": 21.805}, "sites": [["Sr", "3a", 0, 0, 0], ["Ca", "6c", 0, 0, 0.333], ["Ca", "18f", 0.0006, 0.335, 0.7816], ["As", "18f", 0.0008, 0.3375, 0.9224]], "relaxed_in": "r²SCAN+rVV10", "starting_structure": "a calculated one from the Alexandria database"}, "ground_state": {"method": "r²SCAN+rVV10", "program": "dft", "energy_above_hull_meV_per_atom": 20, "magnetic_order": "none"}, "notes_on_the_results": {"notes": ["By Löwdin's projections, As's p orbital along the axis of Vzz holds 1.43 electrons, and the two across it 1.45 each on average. These counts move charge from anions to cations, so they compare only between sites with like neighbours, and to about 0.03 electron. In our tests an imbalance of under 0.2 electron followed the gradient poorly.", "Where the asymmetry is near 1, Vzz's sign and axis say little."]}, "run_times": {"this_property": ["r²SCAN+rVV10 single point with electric field gradients (15 atoms, 98 k-points): 13 s on 16 vCPUs (AMD EPYC).", "r²SCAN+rVV10 single point (15 atoms, 98 k-points): 13 s on 16 vCPUs (AMD EPYC).", "Together these used 6.9 vCPU-minutes."]}}